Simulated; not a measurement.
{"formula": "ZnPdTeO6", "space_group": "P-31c", "property": "Seebeck coefficient against doping and temperature", "of": {"carriers": "electrons"}, "method": {"name": "Boltzmann equation at a constant relaxation time, on HSE06's bands with spin–orbit coupling, as our own script fitted them to its levels and r²SCAN's", "program": "The DFT code and BoltzTraP2 26.3.1", "known_error": "In our only tests with gaps over 1 eV in r²SCAN, on three oxides and TiCoSb, whose gaps reach 2.2 eV, it fell short of all 14 measured coefficients, typically by a third. Our checks add no k-points between the lines that a note describes, so a value can occasionally be off by several times what they show, above all where many bands cross near an edge, as in a supercell."}, "notes": ["Each mass is that of one parabolic band with as many electrons and the same conductivity or Seebeck coefficient.", "The values without an axis are for grains of all orientations side by side.", "While one sign of carrier conducts, the coefficient depends on how the relaxation time changes with energy, and not on its length. The second set of values has scattering in proportion to the density of states, which in doped crystals missed measurements by more, nearly always falling short, and sometimes had the wrong sign.", "Doping only moves the Fermi level in the static crystal's bands, which is crude at 10²¹ per cm³. Phonon drag and polarons are left out, and whether the crystal can be so doped or so heated isn't calculated.", "The remaining notes are on the crystal's structure and ground state.", "The gap of an oxide of Zn, Cd, In or tetravalent Sn in r²SCAN is often half the real one."], "caution": "Some of these results are doubtful; see the notes after them.", "values": {"net_doping_per_cm3": [1e+18, 1e+19, 1e+20, 1e+21], "seebeck_coefficient_microvolt_per_K": {"300 K": [-668, -470, -277, -111], "600 K": [-758, -560, -362, -173], "900 K": [-802, -604, -406, -211]}, "seebeck_coefficient_with_scattering_by_density_of_states_microvolt_per_K": {"300 K": [-602, -405, -212, -54], "600 K": [-696, -498, -301, -117], "900 K": [-751, -553, -355, -164]}, "seebeck_coefficient_by_axis_microvolt_per_K": {"a": {"300 K": [-668, -470, -277, -110], "600 K": [-758, -559, -362, -173], "900 K": [-803, -604, -406, -212]}, "c": {"300 K": [-669, -471, -277, -113], "600 K": [-758, -560, -363, -173], "900 K": [-802, -603, -405, -210]}}, "conductivity_over_relaxation_time_1e18_per_ohm_m_s": {"300 K": [0.022, 0.22, 2.2, 19], "600 K": [0.016, 0.16, 1.6, 14], "900 K": [0.012, 0.12, 1.2, 11]}, "conductivity_over_relaxation_time_by_axis_1e18_per_ohm_m_s": {"a": {"300 K": [0.026, 0.26, 2.6, 22], "600 K": [0.019, 0.19, 1.8, 16], "900 K": [0.014, 0.14, 1.4, 13]}, "c": {"300 K": [0.015, 0.15, 1.5, 12], "600 K": [0.011, 0.11, 1.1, 9.5], "900 K": [0.0081, 0.081, 0.8, 7.3]}}, "fermi_level_above_the_conduction_band_bottom_eV": {"300 K": [-0.14, -0.08, -0.01, 0.07], "600 K": [-0.34, -0.22, -0.1, 0.04], "900 K": [-0.57, -0.39, -0.21, -0.02]}, "conductivity_mass_in_electron_masses": {"300 K": [1.3, 1.3, 1.3, 1.5], "600 K": [1.7, 1.8, 1.8, 2.0], "900 K": [2.3, 2.3, 2.4, 2.6]}, "seebeck_mass_in_electron_masses": {"300 K": [3.9, 3.9, 3.9, 4.1], "600 K": [3.9, 3.9, 3.9, 3.8], "900 K": [3.6, 3.6, 3.6, 3.5]}, "highest_power_factor_over_relaxation_time_1e10_W_per_m_K2_s": {"300 K": 25, "600 K": 42, "900 K": 49}, "doping_at_that_power_factor_per_cm3": {"300 K": 6e+20, "600 K": 9e+20, "900 K": 1e+21}, "seebeck_coefficient_at_that_power_factor_microvolt_per_K": {"300 K": -148, "600 K": -179, "900 K": -211}, "gap_of_these_bands_eV": 3.25}, "structure": {"cell": {"a": 5.09, "c": 8.953}, "sites": [["Zn", "2b", 0, 0, 0], ["Pd", "2c", "1/3", "2/3", 0.25], ["Te", "2d", "2/3", "1/3", 0.25], ["O", "12i", 0.0083, 0.3547, 0.6316]], "relaxed_in": "r²SCAN", "starting_structure": "a calculated one from the Alexandria database"}, "ground_state": {"method": "r²SCAN", "program": "dft", "energy_above_hull_meV_per_atom": 0, "magnetic_order": "none"}, "notes_on_the_results": {"notes": ["The bands are r²SCAN's, corrected by a fit to HSE06's own levels at 38 k-points. Near the edges the fit misses a point that is left out of it by about 4 meV, on average.", "The bands have a gap of 3.25 eV.", "Within 0.3 eV of their bottom, the conduction bands have minima at a point near k = (0.21, 0.2, 0.46) (6 valleys), at L (3 valleys, 0.20 eV higher) and at a point near k = (0.2, 0.2, 0.08) (6 valleys, 0.24 eV higher). Here k is in the reciprocal axes of the conventional cell. Valleys with a barrier of under 15 meV between them count as one. Where two bands cross, the interpolation can make the crossing look like a valley.", "The sums count the calculated bands' states within 1.2 eV of the band edges, with BoltzTraP2's limit on the Fermi function's argument (fd._FD_XMAX) set to 60. For the second set, our script finds the mean squared velocity at each energy in bins of 0.005 meV, on up to eight randomly shifted k-meshes.", "BoltzTraP2 interpolated the bands from 426 k-points that symmetry leaves distinct, and misses further points near the edges by about 1 meV. The crystal's lattice planes lie up to 9.0 Å apart, so each k-point near a band edge was put on a line of 20 across the zone, at right angles to those planes. As a check, the sums were repeated with lines of half as many, and with a Fourier series that is smoother from one line to the next, each time with other random shifts. That changes the given tables of Seebeck coefficients and conductivities by 1% or less, with a coefficient's size taken as at least 86 μV/K and at most 500.", "The highest power factor is sought among the dopings of 10¹⁷ to 10²¹ per cm³ that give the coefficient the carriers' own sign, and leave the Fermi level within 0.5 eV of the gap. At 900 K it is still rising at one of those limits."]}, "run_times": {"this_property": ["r²SCAN+SOC single point with band energies, 4 runs (18 atoms, 48 k-points): from 9 s (bands at 8 k-points) to 36 s (bands at 89 k-points) on 16 vCPUs (AMD EPYC), summing to 82 s.", "Gaussian-process model of a hybrid's correction to the bands, 3 runs: 1 to 2 s each on 4 vCPUs (Intel Xeon), summing to 4 s.", "HSE06+SOC single point with band energies, 4 runs (18 atoms, 32 k-points, light settings): from 78 s to 99 s (both of those: bands at 9 k-points) on 32 vCPUs (AMD EPYC), summing to 6.0 min.", "r²SCAN+SOC single point with band energies, 4 runs (18 atoms, 48 k-points): from 20 s (bands at 76 k-points) to 54 s (bands at 77 k-points) on 16 vCPUs (Intel Xeon), summing to 2.5 min.", "BoltzTraP2, band interpolation and Boltzmann transport, 3 runs (18 atoms, 15 bands): from 25 s (216 irreducible k-points) to 30 s (426 irreducible k-points) on 4 vCPUs (Intel Xeon), summing to 84 s.", "BoltzTraP2, band interpolation and search for valleys (18 atoms, 15 bands, 126 irreducible k-points): 3 s on 4 vCPUs (Intel Xeon).", "Together these used 4.4 vCPU-hours."]}}